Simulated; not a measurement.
{"property": "adsorption energy", "adsorbate": "MoF6", "adsorbate_name": "molybdenum hexafluoride", "adsorbate_formula": "F6Mo", "surface": "Ru(0001), with a full layer of H in fcc hollows", "series": ["Adsorption of compounds of Mo on Ru(0001), with a full layer of H in fcc hollows, changing the ligands", "Adsorption of the compounds MF6 on Ru(0001), with a full layer of H in fcc hollows, changing the central atom M", "Adsorption of MoF6 on Ru(0001), changing how the surface is ended"], "definition": "The energy of the slab with one adsorbate, less those of the relaxed clean slab and the free adsorbate, so that a negative one means binding. It has no zero-point, thermal or spin–orbit term.", "method": "Plane-wave PAW DFT in our DFT code, with a dipole correction and Gaussian smearing of 0.2 eV, extrapolated to none. r²SCAN+rVV10 relaxed the slabs at a cutoff of 570 eV with a shifted 2×2 mesh, and their energies are single points with a shifted 3×3 mesh. rev-vdW-DF2 and vdW-DF2 each relaxed the lowest structure and its references again, with no search of its own (so a looser form may be lower in it) and with the slab scaled to its own lattice, at 510 eV (570 for vdW-DF2). VASP 6.6.1 repeated the main single points at 600 eV, from two starts of the spins and with a free moment. Its slabs had real-space projectors, and each of their starts began with a rough run in RPBE. The free adsorbate is in a box, at Γ with 0.01 eV of smearing. Our DFT code's cutoffs are the middle of a smooth edge, and its single points have its search for lower electronic states. The slab's runs have no spin, and that with the adsorbate was tested for a magnetic state.", "slab": "The slab was cut from the bulk crystal, with 4 atomic layers. The lowest 2 are held at the bulk's places. Its cell has 64 Ru and 16 H, and one adsorbate on one side, which is 0.99 per nm².", "search": "The learned potential PET-MAD with D3 and another learned potential proposed poses from 240 starts and 48 further moves. DFT took a few steps in 10 trials, and went on to relax 4. The search was for the whole molecule, and didn't look for its reactions, whose products may lie much lower. Starts were put in contact, so a barrier may lie between the gas and a structure here.", "known_errors": "This sort of face wasn't checked against measurements. On others r²SCAN+rVV10 mostly bound small adsorbates too strongly, with mean errors of 23% for atoms, radicals and CO on bare metals, 31% for other molecules there and 41% on bare conducting compounds. Against the RPA on its own structures, on Cu, Ru, Mo and TiN, r²SCAN+rVV10 bound molecules more strongly by 0.42 eV on average (44%, in 38 cases), and atoms and radicals by 0.45 eV (12%, in 17). rev-vdW-DF2 did so by 21% and 13%. In 70 random cases, two searches that were at least as thorough as this one differed by over 0.05 eV in five (by up to 1.2 eV, or about 50%), and in a sixth only one of them found a minimum with the molecule whole. So a lower structure is missed in a few per cent or more. In 25 cases, 1.3 to 2 times the area moved the energy by 0.02 eV on average (1%), and 0.19 at most. On ten metallic faces two more held layers moved CO's and O's energies by 0.06 eV on average (2%), and by 0.13 at most.", "adsorption_energy_eV": {"r²SCAN+rVV10": -0.58, "rev-vdW-DF2": -0.47, "vdW-DF2": -0.62, "r²SCAN+rVV10 in VASP": -0.59}, "agreement": "The 3 functionals agree on the sign. They span 0.15 eV, or 26% of r²SCAN+rVV10's value.", "log10_of_the_desorption_rate_per_s": {"about": "Only an estimate, which takes the binding energy for the barrier. Its prefactor of 1e16 per second is assumed, and could be off by two or three powers of ten. Each 0.1 eV of error in the energy is about another, and r²SCAN+rVV10 mostly binds too strongly, so the true rate is probably higher, and may lie outside the range. A reaction may come first.", "150 °C": {"r²SCAN+rVV10": 9, "range_over_the_functionals": [9, 10]}, "300 °C": {"r²SCAN+rVV10": 11, "range_over_the_functionals": [11, 12]}}, "in_r²SCAN+rVV10": {"geometry": {"about": "A bond here is a distance within 0.4 Å of the sum of two covalent radii, or 0.3 Å with H.", "binding": "No atom of it is within bonding distance of the surface, and it has no ordinary hydrogen bond.", "pair_that_comes_nearest_to_a_bond_ang": {"adsorbate F to surface Ru": 3.2}, "height_of_its_lowest_F_over_the_outermost_Ru_ang": 3.2, "its_most_changed_bonds_free_and_adsorbed_ang": {"Mo–F": [[1.829, 1.859], [1.829, 1.859], [1.829, 1.859], [1.829, 1.836]]}, "largest_move_in_the_slab_but_for_H_ang": {"Ru": 0.01}, "shortest_distance_to_its_periodic_images_ang": 8.17}, "parts_of_the_energy_eV": {"straining_the_slab": 0.01, "straining_the_adsorbate": 0.05, "joining_the_two_in_those_shapes": -0.64}, "rVV10's_term_within_the_whole_eV": -0.29, "bader_charges_e": {"net_on_the_adsorbate's_atoms": -0.36}, "dipole_of_the_free_adsorbate_debye": 0.0, "work_function_clean_and_covered_eV": [5.08, 6.06], "d_band_centre_of_the_clean_site_from_the_fermi_level_eV": {"Ru": -1.82}, "structure": {"about": "In Å, from the slab's nearest atom, with z along the outward normal.", "cell_ang": [[10.788, 0.0, 0.0], [-5.394, 9.343, 0.0], [0.0, 0.0, 28.0]], "adsorbate": ["Mo 0.01 1.57 3.28", "F -1.29 0.82 2.18", "F 1.32 2.32 4.32", "F -1.30 2.32 4.32", "F 0.00 3.07 2.18", "F 0.01 0.05 4.31", "F 1.30 0.82 2.17"], "nearest_atoms_of_the_slab": ["H 0.00 0.00 0.00", "H 1.37 2.37 0.00", "H -1.36 2.37 0.00", "H 2.72 0.01 0.01", "H -2.72 0.01 0.01", "H 0.00 4.72 0.01", "Ru 1.35 0.80 -1.02", "Ru -1.35 0.80 -1.02", "Ru 0.00 3.14 -1.02", "H 1.35 -2.31 0.02", "H 4.04 2.35 0.02", "H -1.35 -2.31 0.02", "H 2.69 4.69 0.02", "H -4.04 2.35 0.02", "H -2.69 4.69 0.02"]}}, "as_the_other_functionals_relaxed_it": {"rev-vdW-DF2": {"lattice_longer_by_percent": 0.5, "distance_from_its_F_to_Ru_ang": 3.32}, "vdW-DF2": {"lattice_longer_by_percent": 3.6, "distance_from_its_F_to_Ru_ang": 3.31}}, "orbital_levels_from_the_vacuum_eV": {"about": "An empty level within 1.2 eV of the vacuum is left out.", "r²SCAN+rVV10": {"free_adsorbate": {"highest_filled": -11.13, "lowest_empty": -6.26}}}, "runs_below": "They are those on the slab with its adsorbate, and any that ran out of memory. The references' had like inputs, and are left out with their warnings. The first steps were stopped after six on purpose, which our DFT code can call a failure.", "run_times": ["relaxations with a learned potential, and not DFT (87 atoms): 29 s on one shared H100.", "search for poses with the learned potential PET-MAD-S 1.6.0 and D3 (87 atoms): 605 s on 16 vCPUs (Intel Xeon).", "r²SCAN+rVV10 first steps from several poses in our DFT code, 3 runs (87 atoms): 514 to 966 s each on 8 vCPUs (AMD EPYC).", "r²SCAN+rVV10 relaxation in our DFT code, 2 runs (87 atoms): 220 to 351 s each on 8 vCPUs (AMD EPYC, Intel Xeon).", "r²SCAN+rVV10 single point in our DFT code (87 atoms): 6,035 s on 16 vCPUs (Intel Xeon).", "r²SCAN+rVV10 single point in our DFT code (87 atoms): 405 s on 8 vCPUs (AMD EPYC).", "rev-vdW-DF2 relaxation in our DFT code (87 atoms): 129 s on 8 vCPUs (AMD EPYC).", "rev-vdW-DF2 single point in our DFT code (87 atoms): 138 s on 8 vCPUs (AMD EPYC).", "vdW-DF2 relaxation in our DFT code (87 atoms): 439 s on 8 vCPUs (Intel Xeon).", "vdW-DF2 single point in our DFT code (87 atoms): 157 s on 8 vCPUs (AMD EPYC)."]}